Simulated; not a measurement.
{"formula": "LaRhO3", "space_group": "Pnma", "property": "an insulator's band gap by Slater's half-occupation idea, a semilocal stand-in for GW", "method": {"name": "the DFT-1/2 method, starting from the crystal as relaxed in r²SCAN", "program": "VASP 6.6.1; Quantum ESPRESSO 7.5 for the free atoms' tabulated potentials", "run_in": "PBEsol-1/2", "in_general": "Ferreira, Marques and Teles's method (2008) adds to PBEsol the change in an atom's potential on losing half an electron, cut off to give the widest gap. It is self-consistent, without spin–orbit coupling. Against Tran and Blaha's measured gaps (2017), ours average 0.3 eV too wide for 32 semiconductors (at worst 1.0), and too narrow for five wide-gap oxides (0.5), seven wide-gap halides (1.0), and copper(I) oxide and halides (0.9). Quantum ESPRESSO's atomic code gives that change in the potential, and VASP the levels. Our own scripts trim the change, add it to the PAW data, choose the shells and radii, and find the band edges.", "caveats": ["Its base functional and its rule for d shells were kept here partly because the alternatives overshot measured gaps further, and this crystal may have been among those compared."]}, "caution": "Some of these results are doubtful; see the notes after them.", "structure": {"cell": {"a": 5.751, "b": 7.904, "c": 5.516}, "sites": [["La", "4c", 0.0616, 0.25, 0.4843], ["Rh", "4a", 0, 0, 0], ["O", "4c", 0.4759, 0.25, 0.5966], ["O", "8d", 0.2004, 0.5493, 0.6951]], "relaxed_in": "r²SCAN", "starting_structure": "a measured one from the Crystallography Open Database"}, "values": {"band_gap_in_PBEsol-1/2_in_eV": 0.55, "excess_of_the_least_direct_gap_over_the_band_gap_in_PBEsol-1/2_in_eV": 0}, "notes_on_the_results": {"notes": ["Band gap in PBEsol-1/2, by VASP, on the structure that r²SCAN gave: 0.55 eV, direct, at Γ.", "In plain PBEsol, the valence top's projection on the atoms' orbitals is 70% Rh d and 27% O p. Half an electron was taken from O 2p.", "The radii were scanned on a coarser k-mesh, where plain PBEsol gives a gap of 0.54 eV. With O 2p's potential cut off at 0.86, 1.00 and 1.17 Å, the gap is 0.54, 0.55 and 0.53 eV, against 0.54 without it, so 0.99 Å was taken, at the peak of a curve through those. With Rh 4d's potential cut off at 1.36, 1.59 and 1.86 Å, the gap is 0.49, 0.51 and 0.50 eV, against 0.55 without it, so it was left out.", "With the correction, the projection is 74% Rh d and 23% O p at the valence top, and 76% Rh d and 19% O p at the conduction bottom. Both edges have much Rh d in them. The correction lowers all of a shell's orbitals alike, so the method is unreliable for such a gap.", "Band gap in r²SCAN itself, by our DFT code in the ground state: 0.84 eV, direct, at Γ."], "on_the_method": {"caveats": ["With the correction, the projection is 74% Rh d and 23% O p at the valence top, and 76% Rh d and 19% O p at the conduction bottom. Both edges have much Rh d in them. The correction lowers all of a shell's orbitals alike, so the method is unreliable for such a gap."]}}, "run_times": {"this_calculation": ["VASP, PBEsol-1/2 ground state and band-edge search, with the coarser runs that choose the correction (20 atoms, 72 k-points): 32 min on 16 vCPUs (Intel Xeon)."]}}